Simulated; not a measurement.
{"formula": "HfZrPd6", "space_group": "P6_3/mmc", "property": "Bader charges", "method": {"name": "r²SCAN, with Bader's analysis of the density", "program": "our DFT code", "known_error": "In our tests on over 100 crystals, our DFT code's and VASP's mean charges of an element differed by 0.01 e in the median, and by about 0.3 e at most, in perchlorates, where our DFT code's match a calculation with all the electrons."}, "notes": ["A Bader charge is not an oxidation state: in a salt it's usually smaller, and in an alloy it also counts how the atoms share the space.", "Our own script averages the atoms' charges, and gives any maximum of the density on a bond between two like atoms of a non-metal or metalloid to those atoms.", "Electrons between the atoms, as in an electride, count as an atom's unless the density has a maximum there.", "The values leave out spin–orbit coupling."], "structure": {"cell": {"a": 5.633, "c": 9.251}, "sites": [["Hf", "2c", "1/3", "2/3", 0.25], ["Zr", "2a", 0, 0, 0], ["Pd", "6g", 0.5, 0, 0], ["Pd", "6h", 0.8304, 0.6608, 0.25]], "relaxed_in": "r²SCAN", "starting_structure": "a calculated one, made by putting other elements into a structure from the Materials Project or the Crystallography Open Database and relaxing it with the learned potential PET-OMat"}, "values": {"mean_charges_e": {"Hf": 1.84, "Zr": 1.84, "Pd": -0.61}, "mean_basin_volumes_Å3": {"Hf": 12.6, "Zr": 12.4, "Pd": 17.0}}, "ground_state": {"method": "r²SCAN", "program": "our DFT code", "energy_above_hull_meV_per_atom": 0, "magnetic_order": "none"}, "run_times": {"this_property": ["Our DFT code, r²SCAN single point with Bader charges (16 atoms, 486 k-points): 92 s on 4 vCPUs (Intel Xeon)."]}}